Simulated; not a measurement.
{"formula": "RbMnF3", "space_group": "Pm-3m", "property": "the electronic and static permittivities, Born charges and optical vibrations at Γ", "method": {"name": "the dielectric response, starting from the crystal as relaxed in r²SCAN+rVV10", "program": "our DFT code", "run_in": "r²SCAN+rVV10, with HSE06's ε∞", "as_run": ["Our DFT code calculated the vibrations at Γ and the Born charges in r²SCAN+rVV10, from the forces and the Berry phases with atoms moved, for the relaxed crystal, in its magnetic order. Perturbation theory here doesn't take that functional with spin, so the electronic permittivity is HSE06's, on the same structure. In our tests HSE06's electronic permittivity was 5% below the measured one in MnO, and 7 to 25% below PBEsol+U's in four oxides."], "by_quantity": ["birefringence: HSE06, on the structure from r²SCAN+rVV10, of the electrons alone, at long wavelengths; in size", "electronic permittivity: HSE06, on the structure from r²SCAN+rVV10", "refractive index: HSE06, on the structure from r²SCAN+rVV10, of the electrons alone, at long wavelengths"], "in_general": "Perturbation theory gives the electronic permittivity and, except in most magnets, the Born charges. Where it can't take the ground state's functional, another stands in. Harmonic vibrations give the ions' part. Against measurements, r²SCAN's electronic permittivity was typically 5% off (HSE06's 2%), at worst 31% high or 66% low, and the top frequency 3%. Across 120 crystals, r²SCAN's static permittivity was typically 4% off below 20, and 21% above. Our DFT code gives the electrons' response and force constants. A repeat uses VASP. Our own scripts take slopes where runs give only forces or Berry phases, impose symmetry and sum rules, find the modes, and apply Gonze and Lee's formulas."}, "notes": ["Our DFT code calculated the vibrations at Γ and the Born charges in r²SCAN+rVV10, from the forces and the Berry phases with atoms moved, for the relaxed crystal, in its magnetic order. Perturbation theory here doesn't take that functional with spin, so the electronic permittivity is HSE06's, on the same structure. In our tests HSE06's electronic permittivity was 5% below the measured one in MnO, and 7 to 25% below PBEsol+U's in four oxides."], "values": {"electronic_permittivity": "2.28 (in HSE06, on the structure from r²SCAN+rVV10)", "static_permittivity": 7.6, "refractive_index": "1.509 (in HSE06, on the structure from r²SCAN+rVV10)", "birefringence": "0 (in HSE06, on the structure from r²SCAN+rVV10)", "lowest_optical_vibration_at_Γ_in_cm⁻¹": "112 (in r²SCAN+rVV10)", "highest_vibration_at_Γ_without_the_longitudinal_shift_in_cm⁻¹": "388 (in r²SCAN+rVV10)", "highest_vibration_at_Γ_with_the_longitudinal_shift_in_cm⁻¹": 478}, "structure": {"cell": {"a": 4.212}, "sites": [["Rb", "1a", 0, 0, 0], ["Mn", "1b", 0.5, 0.5, 0.5], ["F", "3c", 0, 0.5, 0.5]], "relaxed_in": "r²SCAN+rVV10", "starting_structure": "a calculated one from the Materials Project"}, "notes_on_the_results": {"notes": ["Electronic permittivity ε∞, with the ions held: 2.28. Well below the gap and above the vibrations, the mean gives a refractive index of 1.509.", "Born charges in e, as means over directions: Rb +1.25, Mn +2.40, F −1.22 (principal values −1.79, −0.93 and −0.93).", "Static permittivity, with the ions free and the cell held: 7.65. Of the 5.37 that the ions add to the mean, 3.05 comes from the vibration at 186 cm⁻¹ (kinetic energy 66% F and 34% Mn), 1.47 from that at 112 cm⁻¹ (57% Rb, 23% Mn and 20% F) and 0.85 from that at 388 cm⁻¹ (85% F and 15% Mn). The polar vibrations' mean frequency, weighted by what each adds and taken over inverse squares, is 160 cm⁻¹.", "Optical vibrations at Γ, without the longitudinal shift, in cm⁻¹: 112* (×3), 150 (×3), 186* (×3), 388* (×3). Those marked * are infrared-active. The lowest one's kinetic energy is 57% Rb, 23% Mn and 20% F, and the highest one's 85% F and 15% Mn. With the field that a long polar wave brings, the highest frequency in any direction is 478 cm⁻¹, and that vibration's kinetic energy is 74% F and 25% Mn.", "For comparison, the crystal was relaxed again and calculated wholly in PBEsol, with a U of 3.9 eV on Mn, without dispersion forces. Its volume there is 2.0% larger. That gives a mean electronic permittivity of 2.45 and a static one of 9.27, with the lowest vibration at 96 cm⁻¹."]}, "run_times": {"this_calculation": ["Our DFT code, r²SCAN+rVV10 finite-difference Γ-point phonons with their ground state (10 atoms, 4×4×4 k-mesh, spin-polarised): 2.3 min on 16 vCPUs (AMD EPYC).", "Our DFT code, r²SCAN+rVV10 single point with Berry-phase polarisation, 5 runs (10 atoms, 4×4×4 k-mesh, spin-polarised): 24 to 64 s each on 4 vCPUs, summing to 4.0 min.", "Our DFT code, HSE06 single point (10 atoms, 16 k-points, spin-polarised): 14 s on 16 vCPUs (AMD EPYC).", "Our DFT code, HSE06 DFPT permittivity and Born charges with their ground state (10 atoms, 16 k-points, spin-polarised): 27 s on 16 vCPUs (AMD EPYC).", "Our DFT code, PBEsol+U single point, 2 runs (10 atoms, spin-polarised): 4 s (4×4×4 k-mesh) and 8 s (7×7×7 k-mesh) on 4 vCPUs (AMD EPYC).", "Our DFT code, PBEsol+U relaxation (10 atoms, 4×4×4 k-mesh, spin-polarised, 4 steps): 16 s on 4 vCPUs (Intel Xeon).", "Our DFT code, PBEsol+U single point with band energies, 2 runs (10 atoms, 7×7×7 k-mesh, spin-polarised): 10 s (bands at 33 k-points) and 14 s (bands at 12 k-points) on 4 vCPUs.", "Our DFT code, PBEsol+U DFPT Γ-point phonons, permittivity and Born charges with their ground state (10 atoms, 4×4×4 k-mesh, spin-polarised): 81 s on 4 vCPUs (AMD EPYC).", "Together these used 73 vCPU-minutes."]}}